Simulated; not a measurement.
{"formula": "Ca3NiPd6Pt2", "space_group": "R-3m", "property": "orbital make-up of the electronic states", "method": {"name": "r²SCAN, with Löwdin's projections of the states", "program": "our DFT code", "known_error": "In our tests on 61 crystals, our DFT code and VASP agreed within 0.05 eV on a centre and 1 point on a share nine times in ten, but another choice of orbitals often changes a share by 10 to 60% of itself, and typically moves a centre by 0.1 eV, or by 0.3 for an early metal's d and 0.7 for a metal's p."}, "notes": ["Our DFT code projects the states on free atoms' orbitals, made orthogonal by Löwdin's method, and our own script averages over energy, so counts and shares are approximate.", "A shell's centre is the mean energy of the middle 80% of its filled states, over all its element's atoms, and its marks are the means around their 10% and 90% points. Its count includes its share of the bonds, so a formally empty shell has one too.", "Energies are from the Fermi level, and states are counted down to −12 eV. A shell may have gaps between its marks, so its centre is a mean and needn't be a level. Weight in a distant band can pull a mark far out, and the centre too.", "Densities of states are of both spins, and are converged to about 5%, except beside narrow peaks and in dips. Those at the Fermi level are averaged over about 0.1 eV, so beside a steep edge they take in its tail.", "The rest of the states lies in shells that aren't named, such as most elements' outer s, or in no orbital, as between the atoms. Most metals' empty p shells aren't projected on, so their neighbours' counts and shares take in part of that weight.", "The empty d shell of Ca is projected on for the shares, and not for the counts.", "The d shell of Ca is wide enough to take in part of the neighbours' states, so its weight at the Fermi level can be too high.", "These states are calculated without spin–orbit coupling, which would split Pt 5d.", "The remaining notes are on the crystal's structure and ground state.", "r²SCAN can give a metal moments that are too large, or that the real one lacks, and can choose the wrong order."], "structure": {"cell": {"a": 5.364, "c": 25.816}, "sites": [["Ca", "3a", 0, 0, 0], ["Ca", "6c", 0, 0, 0.1405], ["Ni", "3b", 0, 0, 0.5], ["Pd", "18h", 0.1666, 0.8334, 0.2461], ["Pt", "6c", 0, 0, 0.3325]], "relaxed_in": "r²SCAN", "starting_structure": "a calculated one from the Open Quantum Materials Database"}, "values": {"filled_shells": {"Ni 3d": {"electrons_per_atom": 8.8, "centre_eV": -1.75, "lower_mark_eV": -3.5, "upper_mark_eV": -0.6}, "Pd 4d": {"electrons_per_atom": 9.4, "centre_eV": -2.81, "lower_mark_eV": -4.5, "upper_mark_eV": -1.0}, "Pt 5d": {"electrons_per_atom": 9.3, "centre_eV": -2.34, "lower_mark_eV": -4.4, "upper_mark_eV": -0.6}}, "states_at_the_fermi_level_per_eV_per_atom": 0.64, "mean_states_per_eV_per_atom_in_ranges_from_the_fermi_level": {"−1.5 to 0 eV": 1.29, "−0.3 to 0 eV": 0.84, "0 to 0.3 eV": 0.45, "0 to 1.5 eV": 0.37}, "shares_at_the_fermi_level_percent": {"Pd 4d": 49, "Pt 5d": 24, "Ni 3d": 9, "Ca 3d": 4, "the rest": 14}, "states_at_the_fermi_level_per_eV_per_atom_of_its_element": {"Ca 3d": 0.11, "Ni 3d": 0.69, "Pd 4d": 0.63, "Pt 5d": 0.92}}, "ground_state": {"method": "r²SCAN", "program": "our DFT code", "energy_above_hull_meV_per_atom": 108, "magnetic_order": "antiferromagnetic"}, "notes_on_the_results": {"notes": ["Within 1.5 eV of the Fermi level the density of states, per eV and atom and averaged over about 0.1 eV, is highest (1.88) at the lower end of that range. Within 1.5 eV of the Fermi level it is lowest (0.27) at +0.95 eV."]}, "run_times": {"this_property": ["Our DFT code, r²SCAN single point with density of states, 2 runs (24 atoms, 8×8×8 k-mesh, 14×14×14 k-mesh for the density of states, spin-polarised): 7.8 to 8.4 min each on 16 vCPUs (Intel Xeon).", "Of these, the runs added for the analysis of the shells (methods run: r²SCAN) used 2.1 vCPU-hours.", "Of these, the runs added for the analysis of the Fermi level (methods run: r²SCAN) used 2.2 vCPU-hours.", "A calculation may also rest on runs that weren't added for it."]}}